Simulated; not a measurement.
{"formula": "Mg5NiO6", "space_group": "C2/m", "property": "band gap", "method": {"name": "HSE06, without phonons or spin–orbit coupling", "program": "dft", "known_error": "In our tests on 44 magnetic insulators of 3d metals, HSE06 missed the measured gap, mostly an edge of absorption, by 0.7 eV on average, and was usually too wide."}, "notes": ["Whether the gap is direct is judged in the zone of the magnetic cell, which is twice as large as the crystal's primitive cell and folds its bands.", "Excitations within a partly filled d shell can absorb light far below this gap.", "The remaining notes are on the crystal's structure and ground state.", "r²SCAN+U can choose the wrong magnetic order, or give one to a crystal that really has none."], "structure": {"cell": {"a": 5.143, "b": 8.907, "c": 5.142, "beta": 109.47}, "sites": [["Mg", "2a", 0, 0, 0], ["Mg", "4g", 0, 0.3349, 0], ["Mg", "4h", 0, 0.1669, 0.5], ["Ni", "2d", 0, 0.5, 0.5], ["O", "4i", 0.2485, 0, 0.7514], ["O", "8j", 0.2485, 0.1676, 0.2485]], "relaxed_in": "r²SCAN+U (U = 2.4 eV on Ni)", "starting_structure": "a calculated one from the Alexandria database"}, "values": {"band_gap_eV": 5.64, "gap_type": "indirect", "least_direct_gap_eV": 5.69, "sizes_of_the_largest_moments_within_atomic_spheres_μB": {"Ni": 1.71}}, "ground_state": {"method": "r²SCAN+U", "program": "dft", "energy_above_hull_meV_per_atom": 4, "band_gap_eV": 4.36, "magnetic_order": "antiferromagnetic"}, "run_times": {"this_property": ["HSE06 single point with band energies (24 atoms, 30 k-points, bands at 6 k-points, spin-polarised): 2.0 min on 16 vCPUs (AMD EPYC)."]}}